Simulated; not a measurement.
{"formula": "La3PtSn3", "space_group": "C2/m", "property": "magnetic ground state among collinear orders", "method": {"name": "r²SCAN", "program": "dft", "known_error": "On metals with no moment on V to Ni or in an f shell in our tests, it told rightly whether a magnet has a net moment or is an antiferromagnet in 4 of 7, gave moments to 7 of 18 that have no magnetic order, and made weak magnets' moments several times too large. Its competing phases and elements may have used any of our builds. Put on one zero, their energies agreed within 0.13 meV per atom in nine of ten, but about one magnetic run in fifty ended in another state."}, "notes": ["The moments are spins alone, and a site's is that within a sphere whose radius is about 0.4 of its atom's shortest bond.", "A label such as La2 counts that element's sites, in the structure's order.", "The values with spin–orbit coupling rest on a further run, with no atom moved and the spins started along c. All the others leave it out.", "r²SCAN can give a metal moments that are too large, or that the real one lacks, and can choose the wrong order."], "caution": "Some of these results are doubtful; see the notes after them.", "values": {"magnetic_order": "ferromagnetic", "kind_of_order_is_decided_in_this_method": false, "net_moment_μB_per_formula_unit": 0.79, "magnetisation_T": 0.045, "site_moments_μB": {"La2": 0.18, "La3": 0.07}, "spin_polarisation_at_fermi_level_percent": -45, "with_spin_orbit": {"sizes_of_spin_moments_μB": {"La": {"from": 0.02, "to": 0.18}}, "net_spin_moment_μB_per_formula_unit": 0.81}, "without_it_on_the_same_k_points": {"sizes_of_spin_moments_μB": {"La": {"from": 0.02, "to": 0.18}}, "net_spin_moment_μB_per_formula_unit": 0.83}, "list_of_orders": [{"order": "parallel spins", "energy_meV_per_magnetic_atom": 0}, {"order": "spins opposed in all of the La2–La2 pairs at 12.64 Å", "energy_meV_per_magnetic_atom": 3.0}, {"order": "no moments", "energy_meV_per_magnetic_atom": 41}]}, "structure": {"cell": {"a": 11.638, "b": 4.731, "c": 15.678, "beta": 110.66}, "sites": [["La", "4i", 0.0306, 0, 0.3842], ["La", "4i", 0.1, 0, 0.9234], ["La", "4i", 0.2468, 0, 0.2401], ["Pt", "4i", 0.2439, 0, 0.6144], ["Sn", "4i", 0.3513, 0, 0.4673], ["Sn", "4i", 0.3796, 0, 0.9221], ["Sn", "4i", 0.4628, 0, 0.7629]], "relaxed_in": "r²SCAN", "starting_structure": "a calculated one from the Alexandria database"}, "ground_state": {"method": "r²SCAN", "program": "dft", "energy_above_hull_meV_per_atom": 19}, "notes_on_the_results": {"notes": ["By their coarse meshes of k-points, the list's energies can be several meV off.", "The polarisation is averaged over about 0.1 eV, and is negative since it favours the minority spin.", "The magnetic order is undecided, since the lowest states are too close to rank with confidence. One of them has opposed spins and no net moment, and the values are for another.", "This is the lowest state found from 13 collinear starts. The list's distances and energies, per magnetic atom, are from rougher runs with fewer k-points, on the structure relaxed from parallel spins. With the full k-points, and relaxed only where that promised a gain, the best other state lies 1.7 meV per magnetic atom higher. Most of the moment lies outside the spheres of the atoms that count as magnetic, so these energies aren't couplings between those atoms' spins. The atoms that count as magnetic here are 1/3 of the La."]}}